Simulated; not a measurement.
{"formula": "Y5Sb4S", "space_group": "Immm", "property": "electric field gradients and quadrupole couplings", "method": {"name": "r²SCAN+rVV10", "program": "dft", "known_error": "In our tests on 74 crystals, 83 quadrupole couplings of various elements lay typically 10% from the measured ones, and within 25% four times in five, though small ones can be far off."}, "notes": ["The gradients are for atoms at rest. Vzz is the tensor's principal value of largest size. A coupling is the size of eQVzz/h, for the isotope's tabulated quadrupole moment Q (Stone, IAEA, INDC(NDS)-0833, 2021). A site's number counts its element's sites in the structure's order.", "Spin–orbit coupling is left out, which can move the gradients at and beside Sb. In our tests it moved some heavy elements' by next to nothing, and Bi's in Bi₂Se₃ by over half."], "caution": "Some of these results are doubtful; see the notes after them.", "values": {"sites": {"Y1": {"Vzz_1e21_V_per_m2": 9.41, "asymmetry": 0.04}, "Y2": {"Vzz_1e21_V_per_m2": -1.04, "asymmetry": 0.17}, "Y3": {"Vzz_1e21_V_per_m2": -2.53, "asymmetry": 0.35}, "Sb1": {"Vzz_1e21_V_per_m2": 1.82, "asymmetry": 0.36, "Vzz_axis": "along b (towards a neighbouring Y)", "isotope": "121Sb", "quadrupole_coupling_size_MHz": 23.9, "highest_NQR_line_MHz": 7.0}, "Sb2": {"Vzz_1e21_V_per_m2": 0.66, "asymmetry": 0.09, "Vzz_axis": "along c", "isotope": "121Sb", "quadrupole_coupling_size_MHz": 8.64, "highest_NQR_line_MHz": 2.59}, "S": {"Vzz_1e21_V_per_m2": -1.61, "asymmetry": 0.36, "isotope": "33S", "quadrupole_coupling_size_MHz": 2.7, "highest_NQR_line_MHz": 1.38}}}, "structure": {"cell": {"a": 4.275, "b": 6.085, "c": 21.424}, "sites": [["Y", "2a", 0, 0, 0], ["Y", "4i", 0, 0, 0.2018], ["Y", "4i", 0, 0, 0.4072], ["Sb", "4j", 0.5, 0, 0.0993], ["Sb", "4j", 0.5, 0, 0.3047], ["S", "2d", 0.5, 0, 0.5]], "relaxed_in": "r²SCAN+rVV10", "starting_structure": "a calculated one from the Alexandria database"}, "ground_state": {"method": "r²SCAN+rVV10", "program": "dft", "energy_above_hull_meV_per_atom": 27, "magnetic_order": "none"}, "notes_on_the_results": {"notes": ["At Sb2, a coarser mesh of k-points changes the gradient by 14%.", "By Löwdin's projections, Sb1's p orbital along the axis of Vzz holds 1.33 electrons, and the two across it 1.34 each on average; Sb2's p orbital along the axis of Vzz holds 1.34 electrons, and the two across it 1.33 each on average. These counts move charge from anions to cations, so they compare only between sites with like neighbours, and to about 0.03 electron. In our tests an imbalance of under 0.2 electron followed the gradient poorly.", "At Y1, Y2, Y3 and S, a coarser mesh of k-points may change the gradient by up to a quarter, or by 0.04 × 10²¹ V/m² where it is small."]}, "run_times": {"this_property": ["r²SCAN+rVV10 single point with electric field gradients, 2 runs (10 atoms): 13 s (675 k-points) and 35 s (1,620 k-points) on 16 vCPUs.", "r²SCAN+rVV10 single point (10 atoms, 336 k-points): 15 s on 16 vCPUs (AMD EPYC).", "Together these used 17 vCPU-minutes."]}}